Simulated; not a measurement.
{"formula": "Tl2WO4", "space_group": "P-3m1", "property": "lattice thermal conductivity", "of": {"temperature_K": 300}, "method": {"name": "harmonic phonons by finite displacements in r²SCAN", "program": "Our DFT code for the forces and phonopy 4.13 for the interpolation, with our own scripts for the force constants and sums", "known_error": "In our tests of r²SCAN, 11 of 136 crystals with a measured structure had an imaginary mode, and in 7 crystals whose lowest mode was at 20i to 73i cm⁻¹, VASP's lay within 9 cm⁻¹ of it."}, "notes": ["The vibrations are calculated without spin–orbit coupling, which can shift them with such heavy atoms.", "The remaining notes are on the crystal's structure and ground state.", "A real form can lie above another if it is made at high pressure or temperature. DFT can also misrank two forms, as r²SCAN puts rutile above anatase, and hcp Co above bcc.", "In a wide-gap oxide of Ti, V, Nb, Ta, Mo or W, the gap in r²SCAN is typically 0 to 15% below the measured edge of absorption, by our tests.", "With spin–orbit coupling a gap in r²SCAN is usually too narrow, so it needn't be nearer the real one than the gap without."], "caution": "Some of these results are doubtful; see the notes after them.", "values": {"conductivity_W_per_m_K": null}, "structure": {"cell": {"a": 6.226, "c": 8.34}, "sites": [["Tl", "1a", 0, 0, 0], ["Tl", "1b", 0, 0, 0.5], ["Tl", "2d", "1/3", "2/3", 0.1805], ["W", "2d", "1/3", "2/3", 0.6826], ["O", "2d", "1/3", "2/3", 0.4683], ["O", "6i", 0.1786, 0.8214, 0.7566]], "relaxed_in": "r²SCAN", "starting_structure": "a calculated one from the Materials Project"}, "ground_state": {"method": "r²SCAN", "program": "our DFT code", "energy_above_hull_meV_per_atom": 10, "magnetic_order": "none"}, "notes_on_the_results": {"notes": ["No conductivity was calculated, since the Boltzmann equation needs every phonon to be real.", "There are imaginary modes at 4 of the 4 wavevectors that were calculated. The lowest calculated mode is 72i cm⁻¹ at Γ. It has 100% of its kinetic energy on O, and moves the atoms mostly perpendicular to c. O moves furthest. So the crystal would distort at 0 K, unless zero-point motion prevents it. Heat can make such a structure stable, which harmonic phonons can't show.", "The remaining notes are on the crystal's structure and ground state.", "The crystal lies 10 meV per atom above another structure of this formula, one built by analogy with a form of Tl₂MoO₄, in space group C2."]}, "run_times": {"this_property": ["Our DFT code, r²SCAN single point, 15 runs (14 atoms, 4×4×4 k-mesh): 16 to 36 s each on 4 vCPUs (AMD EPYC), summing to 6.3 min.", "Our DFT code, r²SCAN single point, 34 runs (28 atoms, 32 k-points): 11 to 21 s each on 16 vCPUs (AMD EPYC), summing to 9.3 min.", "Our DFT code, r²SCAN DFPT permittivity and Born charges with their ground state (14 atoms, 36 k-points, further k-points of its own for the field's response): 12 s on 16 vCPUs (AMD EPYC).", "phonopy, phonon spectrum and thermal properties from given force constants (14 atoms): 3 s on 4 vCPUs (AMD EPYC).", "phonopy, phonon density of states from given force constants (14 atoms): 2 s on 4 vCPUs (AMD EPYC).", "Together these used 3.0 vCPU-hours."]}}